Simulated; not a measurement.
{"formula": "CaAgGa2", "space_group": "Cmcm", "property": "orbital make-up of the electronic states", "method": {"name": "r²SCAN, with Löwdin's projections of the states", "program": "our DFT code", "known_error": "In our tests on 61 crystals, our DFT code and VASP agreed within 0.05 eV on a centre and 1 point on a share nine times in ten, but another choice of orbitals often changes a share by 10 to 60% of itself, and typically moves a centre by 0.1 eV, or by 0.3 for an early metal's d and 0.7 for a metal's p."}, "notes": ["Our DFT code projects the states on free atoms' orbitals, made orthogonal by Löwdin's method, and our own script averages over energy, so counts and shares are approximate.", "A shell's centre is the mean energy of the middle 80% of its filled states, over all its element's atoms, and its marks are the means around their 10% and 90% points. Its count includes its share of the bonds, so a formally empty shell has one too.", "Energies are from the Fermi level, and states are counted down to −12 eV, or −17 for Ga 4s and Ga 4p. A shell may have gaps between its marks, so its centre is a mean and needn't be a level. Weight in a distant band can pull a mark far out, and the centre too.", "Densities of states are of both spins, and are converged to about 5%, except beside narrow peaks and in dips. Those at the Fermi level are averaged over about 0.1 eV, so beside a steep edge they take in its tail.", "The rest of the states lies in shells that aren't named, such as most elements' outer s, or in no orbital, as between the atoms. Most metals' empty p shells aren't projected on, so their neighbours' counts and shares take in part of that weight.", "The empty d shell of Ca is projected on for the shares, and not for the counts.", "The d shell of Ca is wide enough to take in part of the neighbours' states, so its weight at the Fermi level can be too high."], "caution": "The crystal's structure or ground state is in some doubt; see the notes after the results.", "values": {"filled_shells": {"Ag 4d": {"electrons_per_atom": 9.7, "centre_eV": -5.28, "lower_mark_eV": -6.0, "upper_mark_eV": -4.4}, "Ga 4s": {"electrons_per_atom": 1.3, "centre_eV": -6.35, "lower_mark_eV": -8.8, "upper_mark_eV": -1.9}, "Ga 4p": {"electrons_per_atom": 2.6, "centre_eV": -2.63, "lower_mark_eV": -6.7, "upper_mark_eV": -0.5}}, "states_at_the_fermi_level_per_eV_per_atom": 0.28, "mean_states_per_eV_per_atom_in_ranges_from_the_fermi_level": {"−1.5 to 0 eV": 0.46, "−0.3 to 0 eV": 0.35, "0 to 0.3 eV": 0.24, "0 to 1.5 eV": 0.31}, "shares_at_the_fermi_level_percent": {"Ga 4p": 56, "Ca 3d": 24, "Ga 4s": 7, "Ag 4d": 4, "the rest": 8}, "states_at_the_fermi_level_per_eV_per_atom_of_its_element": {"Ca 3d": 0.27, "Ag 4d": 0.048, "Ga 4s": 0.041, "Ga 4p": 0.31}}, "structure": {"cell": {"a": 4.576, "b": 10.323, "c": 6.765}, "sites": [["Ca", "4c", 0, 0.0937, 0.25], ["Ag", "4c", 0, 0.7974, 0.25], ["Ga", "8f", 0, 0.38, 0.0598]], "relaxed_in": "r²SCAN", "starting_structure": "a calculated one from the Open Quantum Materials Database"}, "ground_state": {"method": "r²SCAN", "program": "our DFT code", "energy_above_hull_meV_per_atom": 32, "magnetic_order": "none"}, "notes_on_the_results": {"notes": ["Within 1.5 eV of the Fermi level the density of states, per eV and atom and averaged over about 0.1 eV, is highest (0.53) at −1.05 eV. It stays above half of that from −1.78 to +0.03 eV, which reaches beyond those 1.5 eV. Within 1.5 eV of the Fermi level it is lowest (0.22) at +0.30 eV.", "The remaining notes are on the crystal's structure and ground state.", "Another structure of this formula, one built by analogy with a form of LiCaGa₂, in space group Pnma, lies 28 meV per atom below the crystal."]}, "run_times": {"this_property": ["Our DFT code, r²SCAN single point with density of states, 2 runs (8 atoms, 486 k-points, 2,560-point k-mesh for the density of states): 24 to 28 s each on 16 vCPUs (AMD EPYC).", "Of these, the runs added for the analysis of the shells (methods run: r²SCAN) used 7.5 vCPU-minutes.", "Of these, the runs added for the analysis of the Fermi level (methods run: r²SCAN) used 6.4 vCPU-minutes.", "A calculation may also rest on runs that weren't added for it."]}}